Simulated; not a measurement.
{"formula": "ZrNF", "space_group": "P2_1/c", "property": "large polarons", "method": {"name": "r²SCAN, by Fröhlich's model and Feynman's solution of it, from the band masses, the Born charges and the vibrations at Γ", "program": "dft", "known_error": "In our tests on six simple semiconductors and halides, the electrons' coupling lay within 20% of the value that follows from measurements in five (listed by Devreese, arXiv:cond-mat/0004497) and was half of it in CuCl (whose measured phonon we took from memory), and holes, edges of d or f bands and compounds of Pb, Bi or Po weren't tested."}, "notes": ["Masses are in electron masses, at the polar phonons' energy from each band edge, and α is the Fröhlich coupling. The model leaves out short-range forces, which can trap a carrier whatever its α.", "Here k is in the reciprocal vectors of the cell that is given.", "The remaining notes are on the crystal's structure and ground state.", "The gap in r²SCAN is typically 20 to 30% too narrow, by our tests."], "structure": {"cell": {"a": 5.376, "b": 5.323, "c": 5.395, "beta": 99.98}, "sites": [["Zr", "4e", 0.1796, 0.0214, 0.2848], ["N", "4e", 0.0374, 0.7473, 0.5092], ["F", "4e", 0.4508, 0.1708, 0.6591]], "relaxed_in": "r²SCAN", "starting_structure": "a calculated one from the Materials Project"}, "values": {"electron_frohlich_coupling": 2.15, "electron_polaron_binding_meV": 164, "electron_polaron_mass_m_e": 1.8, "hole_frohlich_coupling": null, "hole_polaron_binding_meV": null, "hole_polaron_mass_m_e": null, "mean_longitudinal_polar_phonon_meV": 75}, "ground_state": {"method": "r²SCAN", "program": "dft", "energy_above_hull_meV_per_atom": 0, "magnetic_order": "none"}, "notes_on_the_results": {"notes": ["ε∞ is 5.58 and ε₀ is 21.0, and 1/ε∞ − 1/ε₀, as a mean over directions, is 0.132. The longitudinal polar modes that screen most lie between 44 and 94 meV.", "Electrons, at Γ: the conductivity mass is 1.0, and α uses ⟨√m⟩² = 1.3. Summed over the polar modes, α is 2.15, and with a mean phonon of 74 meV the length √(ħ/2mω) is 6.3 Å. The polaron is bound by 164 meV, and its mass is 1.8. With the band's anisotropy, the coupling is taken to add to the polaron's mass as α = 2.77 would in a round band. By direction and band, the masses run from about 0.47 to 4.9 or more, so one mass stands for them only roughly.", "Holes, at a point near k = (0, 0.43, 0): the conductivity mass is 1.2, and α uses ⟨√m⟩² = 1.7. Summed over the polar modes, α is 2.52, and with a mean phonon of 74 meV the length √(ħ/2mω) is 5.5 Å. That is only a few atomic spacings, so the model's values are rough, and the carrier may well trap itself and hop. The polaron is bound by 192 meV, and its mass is 2.7. With the band's anisotropy, the coupling is taken to add to the polaron's mass as α = 3.78 would in a round band. By direction and band, the masses run from about 0.51 to 16 or more, so one mass stands for them only roughly. None of these numbers for the holes counts as a value, since in r²SCAN another valley at a point near k = (0.16, 0, 0.42), or a flat stretch of the band, lies within 0.05 eV of their edge, and the model leaves that out."]}, "run_times": {"this_property": ["r²SCAN DFPT Γ-point phonons, permittivity and Born charges with their ground state (12 atoms, 72 k-points, further k-points of its own for the field's response): 18 s on 16 vCPUs (AMD EPYC).", "r²SCAN single point with band energies, 4 runs (12 atoms, 72 k-points): from 6 s (bands at 15 k-points) to 15 s (bands at 105 k-points) on 4 vCPUs (AMD EPYC), summing to 35 s.", "r²SCAN single point with band energies (12 atoms, 72 k-points, bands at 196 k-points): 8 s on 16 vCPUs (AMD EPYC).", "Together these used 9.3 vCPU-minutes."]}}